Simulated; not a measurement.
{"formula": "CuZnGaSe3", "space_group": "Cm", "property": "Raman spectrum", "method": {"name": "harmonic modes at Γ, from force constants, Born charges and Raman tensors by perturbation theory in r²SCAN, with Placzek's formula for a powder's areas at 532 nm and 300 K, off resonance", "program": "The DFT code, with our own scripts for the modes, their symmetries and their areas", "known_error": "In our tests on 40 insulators, half of 110 measured Raman lines were met within 1.4%, and nine in ten within 7%."}, "notes": ["Strongest means of largest area. Widths aren't calculated, and a narrow line may stand taller.", "Only a few kinds of bond are examined in naming a mode's motion, so it may also stretch others.", "Copper's filled 3d levels lie too high in r²SCAN, which often makes the gap far too narrow, so the electrons' response may be several times too large.", "Stability away from Γ wasn't calculated.", "The remaining notes are on the crystal's structure and ground state.", "r²SCAN puts Cu's and Ag's filled d levels too high, so such a compound's gap is typically 0.6 to 1.1 eV too narrow, and can close."], "caution": "Some of these results are doubtful; see the notes after them.", "structure": {"cell": {"a": 13.153, "b": 3.971, "c": 5.63, "beta": 115.33}, "sites": [["Cu", "2a", 0, 0, 0], ["Zn", "2a", 0.3358, 0, 0.3422], ["Ga", "2a", 0.6635, 0, 0.6838], ["Se", "2a", 0.1636, 0, 0.4212], ["Se", "2a", 0.4996, 0, 0.763], ["Se", "2a", 0.8347, 0, 0.0857]], "relaxed_in": "r²SCAN", "starting_structure": "a calculated one from the Materials Project"}, "values": {"lines_allowed_by_symmetry": 15, "strongest_line_cm-1": null, "strongest_line_percent_of_area": null, "strongest_line_efficiency_1e-9_per_cm_per_sr": null, "total_efficiency_1e-9_per_cm_per_sr": null, "lines": [{"frequency_cm-1": 60, "symmetry": "A″", "area_percent_of_strongest": null, "kinetic_energy_and_motion": "Se 43%, Cu 37%, Zn 19%"}, {"frequency_cm-1": 76, "symmetry": "A″", "area_percent_of_strongest": null, "kinetic_energy_and_motion": "Se 40%, Ga 36%, Zn 21%"}, {"frequency_cm-1": 92, "symmetry": "A′", "area_percent_of_strongest": null, "kinetic_energy_and_motion": "Cu 44%, Se 28%, Zn 15%"}, {"frequency_cm-1": 96, "symmetry": "A′", "area_percent_of_strongest": null, "kinetic_energy_and_motion": "Zn 28%, Se 28%, Cu 27%"}, {"frequency_cm-1": 151, "symmetry": "A′", "area_percent_of_strongest": null, "kinetic_energy_and_motion": "Cu 42%, Se 27%, Zn 21%; stretches Cu–Se"}, {"frequency_cm-1": 154, "symmetry": "A′", "area_percent_of_strongest": null, "kinetic_energy_and_motion": "Se 34%, Cu 32%, Zn 23%; stretches Cu–Se"}, {"frequency_cm-1": 177, "symmetry": "A′", "area_percent_of_strongest": null, "kinetic_energy_and_motion": "Se 78%, Cu 19%; stretches Cu–Se"}, {"frequency_cm-1": 192, "symmetry": "A′", "area_percent_of_strongest": null, "kinetic_energy_and_motion": "Se 96%"}, {"frequency_cm-1": 198, "symmetry": "A″", "area_percent_of_strongest": null, "kinetic_energy_and_motion": "Se 49%, Cu 40%; stretches Cu–Se"}, {"frequency_cm-1": 201, "symmetry": "A′", "area_percent_of_strongest": null, "kinetic_energy_and_motion": "Se 56%, Zn 34%"}, {"frequency_cm-1": 206, "symmetry": "A″", "area_percent_of_strongest": null, "kinetic_energy_and_motion": "Se 59%, Ga 34%; stretches Ga–Se"}, {"frequency_cm-1": 208, "symmetry": "A″", "area_percent_of_strongest": null, "kinetic_energy_and_motion": "Se 54%, Zn 38%"}, {"frequency_cm-1": 220, "symmetry": "A′", "area_percent_of_strongest": null, "kinetic_energy_and_motion": "Se 47%, Zn 44%"}, {"frequency_cm-1": 247, "symmetry": "A′", "area_percent_of_strongest": null, "kinetic_energy_and_motion": "Se 49%, Ga 49%; stretches Ga–Se"}, {"frequency_cm-1": 263, "symmetry": "A′", "area_percent_of_strongest": null, "kinetic_energy_and_motion": "Ga 53%, Se 47%; stretches Ga–Se"}], "optical_modes_by_where_symmetry_allows_them": {"Raman and infrared": "10A′ + 5A″"}, "mean_electronic_permittivity": 8.58}, "ground_state": {"method": "r²SCAN", "program": "dft", "energy_above_hull_meV_per_atom": 15, "magnetic_order": "none"}, "notes_on_the_results": {"notes": ["In r²SCAN the least direct gap is only 0.43 eV, under our limit of 0.7 eV, below which a response of third order depends strongly on the gap, and may not be converged. So the lines' areas are unsettled, and nothing that rests on them counts as a value.", "By the unsettled areas, the line of largest area, at 192 cm⁻¹ and of symmetry A′, has an efficiency of 4696 × 10⁻⁹ per cm and steradian, and 28% of the area of all the transverse lines. Together, they have 16642 × 10⁻⁹ per cm and steradian.", "In the vibration at 192 cm⁻¹, with the largest move of an atom taken as 0.1 Å, the first-order changes of length include +0.06 to +0.07 Å for Ga–Se (2.38 to 2.48 Å long, and changing most at 2.48), −0.09 to +0.01 Å for Cu–Se (2.39 to 2.43 Å long, and changing most at 2.43) and −0.05 to −0.04 Å for Zn–Se (2.43 to 2.49 Å long).", "With a least direct gap of only 0.43 eV in r²SCAN, the Raman strengths are rough, and in our test a gap of 1.2 eV gave ZnO the wrong strongest line. They grow fast as a gap narrows, so any error in the gap shows in them, and a laser of 2.33 eV that is near the real gap, or above it, gives other strengths, by resonance.", "Polar modes are given at their transverse frequencies, with only the Raman area that is scattered within about 15 cm⁻¹ of those. Their longitudinal and oblique waves scatter at other frequencies, up to 278 cm⁻¹, and are left out of the lines, the total and the shares."]}, "run_times": {"this_property": ["r²SCAN DFPT Γ-point phonons, permittivity and Born charges with their ground state (6 atoms, 320 k-points, further k-points of its own for the field's response): 1.7 min on 16 vCPUs (Intel Xeon).", "r²SCAN DFPT Raman tensors and χ⁽²⁾ with their ground state (6 atoms, 144 k-points, 968-point k-mesh for the density and further k-points of its own for the field's response): 17 min on 16 vCPUs (AMD EPYC).", "Together these used 4.9 vCPU-hours."]}}